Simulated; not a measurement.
{"film": "amorphous In–Ga–Zn oxide (In:Ga:Zn = 3:2:1)", "defect": "an oxygen vacancy", "method": "Plane-wave PAW DFT in VASP 6.6.1, with the potentials In_d, Ga_d_GW, Zn, O and H, at 450 eV, in a periodic amorphous cell of about 72 metal atoms, made self-consistent at the one k-point (¼, ¼, ¼). Each run begins with a rough one in PBEsol, which in a charged cell gives a BRMIX warning, as it starts from neutral atoms. Every run is a single point at a structure that r²SCAN relaxed in our DFT code, in a cell that a learned potential had quenched. A defect's structure is a minimum from a search about one site. It needn't be the lowest there, nor its charge the stable one. The cell has one defect for about 100 O, and a uniform background cancels any charge. Its O are matched to the perfect film's by the least movement, which also names any vacant site, and a distance from the defect is from the nearest of that site and its H. The O K edge is the absorption of X-rays by one O's 1s electron, in the dipole approximation, as the mean of three polarisations. The cell is made self-consistent, without spin, with a whole 1s electron or half of one taken from that O and from the cell, in the meta-GGA r²SCAN or LAK. With that density held, the empty levels are found at four special k-points. A line's energy is its level, plus the cost in total energy of the whole hole in the same functional, plus one constant for each method, which puts crystalline ZnO's highest peak at 537.6 eV, the median of seven published spectra, which span 1.1 eV. Lines are Gaussians, 1 eV wide at half height, and there are no vibrations or excitations of a second electron. Everything is for 528 to 548 eV. The edge is where the cross-section first reaches 0.25 Mb, the mean energy is weighted by it, and a peak is a maximum that stands out by 3% of the highest. An initial-state shift is the depth of r²SCAN's 1s level with no hole, less the mean in the perfect cell. For that, the levels of the half of the atoms that lie furthest from the defect are aligned with the perfect cell's. The O is the hydroxyl's, or at a vacancy the one within 4 Å whose level the vacancy changes most, up or down. It's compared with the O at the same site of the perfect film. A film's spectrum would be the mean over all its O. The initial-state shifts aren't corrected for the charged defect's periodic images or background. In, Ga and Zn count as bonded to O within 2.65, 2.35 and 2.5 Å, and to H within 2.45, 2.2 and 2.25, and H to O within 1.3.", "film's_making": "The film is modelled by 8 cubic, periodic and stoichiometric cells of 174 atoms, with no surface and no hydrogen of their own. A learned potential cooled each from a melt, at 10 K/ps from 1,900 to 700 K, at no pressure. r²SCAN relaxed the cells to zero pressure, though a cube keeps a shear stress of about 1 GPa, and aged them: it put a vacancy (neutral, and +2) or a proton at each O, or a hydride beside each metal atom, relaxed, undid that and relaxed again, and kept any form that was over 0.04 eV lower with no O–O or metal–metal bond. A wider search can still find lower ones. A sputtered or ALD film isn't made so, and its structure may differ.", "known_errors": "At three sites in r²SCAN with a whole hole, a 3×3×3 mesh in place of the four k-points changed the cross-section by 1% on average, and moved the edge and peaks by at most 0.1 eV, though a faint peak can come or go. No larger cell was tried, and no second code has repeated a spectrum.", "lab_check": "Six measured peaks of crystalline β-Ga₂O₃, In₂O₃ and Mg(OH)₂ were compared with our nearest ones. On the scale that we had fixed beforehand, from the highest peaks of ZnO and MgO, r²SCAN's with a whole hole were 1.0 eV off on average, or 30% of the peaks' spacing, which misses our bar of 15%. That matched different peaks of MgO, so after seeing the spectra we set the scale here on ZnO alone. On it the miss is 0.5 eV (15%) with a whole hole in either functional, which is no fresh test. Half a hole does as well on the oxides, but gives no separate first peak in the hydroxide. The heights weren't checked, and we found no measured spectrum of a film like these or of a defect.", "series": "O K edges: oxygen vacancies in amorphous In–Ga–Zn oxide (In:Ga:Zn = 3:2:1)", "cell": {"name": "cell 6, site 108, from a later search", "atoms_with_no_defect": "In36 Ga24 Zn12 O102", "side_Å": 13.09, "film's_density_g/cm³": 6.15}, "charge": "+2", "metals_about_the_vacant_site_in_the_perfect_film": "InGa2", "atoms_within_4_Å_of_the_defect_or_described_below,_by_their_numbers_in_this_cell,_xyz_in_Å": "the vacant site: 0.00 0.00 0.00; O 122: 0.85 -0.26 1.16; Ga 49: -0.95 -0.72 1.23; O 136: -2.31 -0.44 -0.03; In 17: 2.00 -1.32 -0.29; O 115: 1.41 0.13 -2.33; O 88: -1.43 2.13 0.99; O 128: 1.60 2.34 0.57; Ga 55: -0.06 2.94 0.10; O 137: 0.58 -2.59 -1.28; Ga 41: 1.84 1.18 1.99; O 168: -1.08 -2.59 1.45; O 93: -1.55 -0.38 2.93; O 143: 0.01 2.85 -1.76; In 3: 0.15 -1.47 -3.09; In 29: -3.07 1.72 -0.36; O 109: 3.51 0.04 -0.72; Zn 65: 0.62 1.58 -3.47; In 0: -0.97 -3.82 -0.30", "about_this_form": ["A wider search in r²SCAN has since found a lower form at this site and charge.", "The film doesn't go back once this defect is undone, so its changes include a lasting rearrangement."], "O": "atom 122", "is": "the most changed O within 4 Å", "neighbours_(and_how_many_O_each_metal_has)": "Ga at 1.87 Å (4 O), Ga at 1.93 Å (4 O), In at 2.13 Å (6 O)", "from_the_defect_Å": 1.46, "in_the_perfect_film": "Ga at 1.85 Å (4 O), Ga at 1.88 Å (4 O), In at 2.20 Å (5 O)", "moved_from_there_Å": 1.41, "initial-state_shift_in_r²SCAN_eV": 0.61, "of_which_the_change_from_the_perfect_film_eV": 0.52, "absorption_in_the_perfect_film": {"cross-section_in_Mb_at_every_0.5_eV_from_528_eV": {"r²SCAN, whole hole": "0.00 0.00 0.00 0.00 0.00 0.00 0.01 0.05 0.14 0.30 0.53 0.78 0.88 0.98 1.11 1.10 1.04 0.92 0.83 0.81 0.75 0.64 0.61 0.59 0.53 0.50 0.50 0.48 0.40 0.34 0.32 0.32 0.35 0.40 0.42 0.42 0.38 0.32 0.28 0.28 0.31", "r²SCAN, half a hole": "0.00 0.00 0.00 0.00 0.00 0.01 0.04 0.09 0.17 0.28 0.43 0.56 0.66 0.82 0.96 1.09 1.21 1.21 1.10 1.05 0.96 0.89 0.86 0.77 0.68 0.67 0.68 0.60 0.51 0.44 0.41 0.42 0.46 0.48 0.49 0.47 0.42 0.34 0.33 0.35 0.37", "LAK, whole hole": "0.00 0.00 0.00 0.00 0.00 0.00 0.01 0.05 0.15 0.31 0.53 0.77 0.87 0.97 1.10 1.10 1.03 0.89 0.78 0.77 0.72 0.60 0.57 0.55 0.51 0.48 0.48 0.46 0.40 0.35 0.32 0.32 0.35 0.39 0.41 0.40 0.37 0.31 0.27 0.28 0.31"}, "peaks_in_eV_(and_Mb)": {"r²SCAN, whole hole": "535.2 (1.12), 545.2 (0.42)", "r²SCAN, half a hole": "536.2 (1.23), 545.0 (0.49)", "LAK, whole hole": "535.2 (1.11), 545.0 (0.41)"}, "edge_eV": {"r²SCAN, whole hole": 532.35, "r²SCAN, half a hole": 532.38, "LAK, whole hole": 532.32}, "mean_energy_eV": {"r²SCAN, whole hole": 538.57, "r²SCAN, half a hole": 538.96, "LAK, whole hole": 538.54}}, "absorption_with_the_defect": {"cross-section_in_Mb_at_every_0.5_eV_from_528_eV": {"r²SCAN, whole hole": "0.00 0.00 0.00 0.00 0.00 0.00 0.01 0.04 0.14 0.34 0.59 0.82 1.14 1.40 1.22 0.85 0.76 0.84 0.81 0.78 0.74 0.66 0.57 0.51 0.49 0.48 0.42 0.36 0.33 0.32 0.31 0.29 0.29 0.31 0.32 0.33 0.31 0.28 0.29 0.32 0.36", "r²SCAN, half a hole": "0.00 0.00 0.00 0.00 0.00 0.01 0.03 0.09 0.19 0.31 0.39 0.53 0.82 1.20 1.35 1.23 1.10 1.02 0.99 1.01 0.96 0.88 0.77 0.68 0.67 0.64 0.55 0.49 0.45 0.42 0.39 0.36 0.36 0.36 0.37 0.35 0.32 0.31 0.33 0.35 0.41", "LAK, whole hole": "0.00 0.00 0.00 0.00 0.00 0.00 0.01 0.05 0.16 0.39 0.64 0.86 1.17 1.37 1.13 0.82 0.79 0.83 0.76 0.73 0.70 0.62 0.53 0.47 0.45 0.44 0.40 0.35 0.32 0.32 0.32 0.30 0.30 0.31 0.32 0.33 0.30 0.27 0.28 0.32 0.36"}, "peaks_in_eV_(and_Mb)": {"r²SCAN, whole hole": "534.5 (1.41), 536.6 (0.84)", "r²SCAN, half a hole": "534.9 (1.35)", "LAK, whole hole": "534.5 (1.37), 536.4 (0.83)"}, "edge_eV": {"r²SCAN, whole hole": 532.3, "r²SCAN, half a hole": 532.23, "LAK, whole hole": 532.23}, "mean_energy_eV": {"r²SCAN, whole hole": 538.23, "r²SCAN, half a hole": 538.56, "LAK, whole hole": 538.18}}, "change_from_the_perfect_film_eV": {"edge": {"r²SCAN, whole hole": -0.05, "r²SCAN, half a hole": -0.15, "LAK, whole hole": -0.09}, "mean energy": {"r²SCAN, whole hole": -0.33, "r²SCAN, half a hole": -0.4, "LAK, whole hole": -0.36}}, "run_times": ["r²SCAN ground state, with core levels and field gradients, in VASP, 2 runs (173 to 174 atoms): 574 to 644 s each on 16 vCPUs (AMD EPYC, Intel Xeon).", "r²SCAN single point with a core hole, and its absorption at that density, in VASP, 2 runs (173 to 174 atoms): 2,691 to 2,729 s each on 16 vCPUs (AMD EPYC).", "r²SCAN single point with half a core hole, and its absorption at that density, in VASP, 2 runs (173 to 174 atoms): 2,241 to 3,116 s each on 16 vCPUs (AMD EPYC, Intel Xeon).", "LAK single point with a core hole, and its absorption at that density, in VASP, 2 runs (173 to 174 atoms): 2,853 to 3,019 s each on 16 vCPUs (AMD EPYC).", "LAK ground state, with core levels and field gradients, in VASP, 2 runs (173 to 174 atoms): 751 to 831 s each on 16 vCPUs (AMD EPYC)."]}